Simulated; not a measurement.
{"formula": "Pd5ZnP", "space_group": "P4/mmm", "property": "optical response and colour of a metal", "method": {"name": "r²SCAN", "program": "dft", "known_error": "In our tests on 21 metals, its reflectance near 633 nm missed the measured one by 4 percentage points in the median, but by 19 to 28 in copper, TiN and AuAl₂, and in an earlier test by 38 in VN."}, "notes": ["The spectrum is that of independent particles, without local fields or spin–orbit coupling. The free electrons' damping isn't calculated, but taken as 0.1 eV. The transitions between bands are smeared by 0.1 eV, and their lifetimes, which would smooth peaks and dips, are left out.", "A reflectance is a flat surface's at normal incidence, and the colour is that of its mirror reflection in daylight. They and ε are means over polarisations. The film is free-standing and has that mean ε, and the sunlight is AM1.5G. The sphere is far smaller than the wavelength, and a value for a range is a mean over photon energy.", "The lowest plasmon is taken as the first energy at which ε₁ rises through zero with an ε₂ under 2, or under 5 if that zero is sharp."], "structure": {"cell": {"a": 3.89, "c": 6.812}, "sites": [["Pd", "1a", 0, 0, 0], ["Pd", "4i", 0, 0.5, 0.2924], ["Zn", "1c", 0.5, 0.5, 0], ["P", "1b", 0, 0, 0.5]], "relaxed_in": "r²SCAN", "starting_structure": "a calculated one from the Materials Project"}, "values": {"unscreened_plasma_energy_of_free_electrons_eV": 4.66, "least_unscreened_plasma_energy_over_polarisations_eV": 4.44, "polarisation_of_plasmon_and_onset": "along c", "lowest_plasmon_eV": null, "interband_onset_eV": null, "reflectance_percent": {"450 nm": 59, "550 nm": 59, "633 nm": 61, "650 nm": 61}, "permittivity_at_633_nm": {"ε1": -4.0, "ε2": 25}, "interband_ε2": {"0.5 eV": 37, "0.75 eV": 29, "1 eV": 34, "1.25 eV": 33, "1.5 eV": 30, "2 eV": 24, "3 eV": 12, "5 eV": 4.2}, "plasmonic_quality_−ε1/ε2_at_633_nm": 0.16, "colour_CIELAB": {"L*": 82, "a*": 0, "b*": 1, "C*": 1}, "sunlight_absorbed_by_an_opaque_piece_percent": 39, "daylight_through_a_10_nm_film_percent": 19, "width_of_hyperbolic_range_eV": 0.0, "absorption_of_a_small_sphere_in_water_um2_per_um3": {"400 to 700 nm": 15, "700 to 1350 nm": 4.4}, "mean_interband_ε2_from_800_to_2500_nm": 32}, "ground_state": {"method": "r²SCAN", "program": "dft", "energy_above_hull_meV_per_atom": 0, "magnetic_order": "none"}, "notes_on_the_results": {"notes": ["The free electrons' plasma energy is 4.66 eV (4.4 across c and 5.1 along c). The plasmon is given for light polarised along c, where the crystal conducts best. That polarisation's ε₁ first rises through zero at 0.83 eV, but with an ε₂ of 29 that is too damped to count as a plasmon. That polarisation has no plasmon up to 24 eV.", "Up to 8 eV, the mean ε₂ of the transitions between bands has local peaks of 35 at 0.5 eV and 38 at 1.1 eV. For light polarised along c, the ε₂ of the transitions between bands is already over 1 at 0.3 eV, the lowest energy that is looked at, so no onset is given.", "At 633 nm, by axis, ε is −6.5 + 24i across c and 0.85 + 26i along c. Depending on the polarisation, it reflects 62% across c and 57% along c, a contrast of 5 points.", "Between 0.5 and 5 eV, a small sphere of it in water absorbs with its most prominent peak at 4.96 eV, where its cross-section for each volume is 97 μm² per μm³ and ε is −1.5 + 4.1i for the polarisation that absorbs most. The sphere's plasmon needs ε₁ near −3.5 and a small ε₂.", "From 5.35 eV to 5.99 eV, ε₁ is negative for one polarisation and positive for another, and that is the widest of several such stretches. But to count as hyperbolic it has to be larger in size than ε₂ in both, and no such range is 0.05 eV wide. Within that stretch it comes nearest at 5.48 eV, where ε is −0.29 + 4.7i across c and 0.72 + 4.0i along c."]}, "run_times": {"this_property": ["r²SCAN single point with independent-particle optics (7 atoms, 576 k-points, 58 empty bands): 3.4 min on 4 vCPUs (AMD EPYC)."]}}